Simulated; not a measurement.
{"formula": "RuIrO4", "space_group": "Cmmm", "property": "Mössbauer parameters", "of": {"nucleus": "99Ru"}, "method": {"name": "r²SCAN", "program": "dft", "known_error": "In our tests its isomer shifts missed 11 measured ones by 0.06 mm/s on average, of a range of 1.9."}, "notes": ["The parameters are for atoms at rest. Velocities are for the γ ray of 89.4 keV. The coupling is eQVzz, for the excited level's tabulated quadrupole moment Q of +231 mb (Stone, IAEA, INDC(NDS)-0833, 2021).", "The hyperfine field rests on the calculated magnetic order, leaves out its orbital and dipolar parts, which can be as large, and isn't given as a value. In our tests on two oxides, with parallel spins, it was 0.9 and 2.9 times the measured one.", "The isomer shift is against Ru metal, from the density at the nucleus by a straight line that is fitted to the measured shifts of 11 sites. Four of those are complex ions, which we calculated in salts of our own choice. We haven't compared this nucleus's calculated couplings with measured ones.", "Spin–orbit coupling is left out, which can move the gradients at and beside Ir. In our tests it moved some heavy elements' by next to nothing, and Bi's in Bi₂Se₃ by over half.", "The gradients are those of the magnetic state, whose order, uneven filling of the orbitals or slight distortion can give a site a gradient or an asymmetry that the structure's symmetry forbids.", "The gradient at Ru depends on how its open d shell is filled, which spin–orbit coupling, left out here, can change. In our tests on four salts of Fe with nearly degenerate d orbitals, the splittings were mostly 1.6 to 3 times too large.", "Where the asymmetry is near 1, the signs and Vzz's axis say little.", "The remaining notes are on the crystal's structure and ground state.", "Without a U, r²SCAN can turn an insulating oxide or halide with moments into a metal.", "The magnetic orders were compared without spin–orbit coupling, which is strong on Ru, and can change which is lowest.", "r²SCAN can give a metal moments that are too large, or that the real one lacks, and can choose the wrong order."], "structure": {"cell": {"a": 6.348, "b": 6.344, "c": 3.137}, "sites": [["Ru", "2a", 0, 0, 0], ["Ir", "2c", 0.5, 0, 0.5], ["O", "4h", 0.1919, 0, 0.5], ["O", "4i", 0, 0.307, 0]], "relaxed_in": "r²SCAN", "starting_structure": "a calculated one from the Open Quantum Materials Database"}, "values": {"sites": {"Ru": {"isomer_shift_mm_per_s": -0.27, "quadrupole_coupling_mm_per_s": 1.04, "Vzz_1e21_V_per_m2": 13.4, "asymmetry": 0.86, "Vzz_axis": "along b (towards a neighbouring O)", "contact_hyperfine_field_T": null}}}, "ground_state": {"method": "r²SCAN", "program": "dft", "energy_above_hull_meV_per_atom": 0, "magnetic_order": "antiferromagnetic"}, "notes_on_the_results": {"notes": ["At Ru the calculation gives a contact hyperfine field of size 15.8 T.", "By Löwdin's projections, Ru's d orbitals hold 6.31 electrons, and dxy + dx²−y² − (dxz + dyz)/2 − dz² is +0.47, with z along the axis of Vzz. These counts move charge from anions to cations, so they compare only between sites with like neighbours, and to about 0.03 electron. A positive imbalance makes Vzz more positive, but uneven p orbitals, which aren't counted, often outweigh it."]}, "run_times": {"this_property": ["r²SCAN single point with electric field gradients, 2 runs (12 atoms, spin-polarised): 25 s (672 k-points) and 47 s (1,400 k-points) on 16 vCPUs (AMD EPYC).", "r²SCAN single point (12 atoms, 720 k-points, spin-polarised): 32 s on 16 vCPUs (AMD EPYC).", "Together these used 28 vCPU-minutes."]}}